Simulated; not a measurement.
{"property": "adsorption energy", "adsorbate": "AcOH", "adsorbate_name": "acetic acid", "adsorbate_formula": "C2H4O2", "surface": "bare β-Ga₂O₃(010)", "series": ["Adsorption of AcOH on bare oxides, changing the oxide", "Adsorption of AcOH on β-Ga₂O₃(010), changing how the surface is ended"], "definition": "The energy of the slab with one adsorbate, less those of the relaxed clean slab and the free adsorbate, so that a negative one means binding. It has no zero-point, thermal or spin–orbit term.", "method": "Plane-wave PAW DFT, with a dipole correction and Gaussian smearing of 0.01 eV, extrapolated to none. r²SCAN+rVV10 relaxed the slabs at a cutoff of 570 eV with the Γ point. rev-vdW-DF2, RPBE-D3, HSE06-D3 and ωB97M-V are self-consistent single points on those structures, at 510 eV (570 for ωB97M-V). D3 is the dftd3 library's, with zero damping for RPBE and Becke–Johnson damping for HSE06. The free adsorbate is in a box, at Γ. The DFT code's cutoffs are the middle of a smooth edge, and its single points have its search for lower electronic states. The slab's runs have no spin, and that with the adsorbate was tested for a magnetic state.", "slab": "The slab was cut from the bulk crystal, with 6 planes, of which the lowest 2 are held. Its back is bare and relaxed. Its cell has 48 Ga and 72 O, and one adsorbate on one side, which is 0.73 per nm².", "search": "The learned potential PET-MAD with D3 and another learned potential proposed poses from 240 starts and 48 further moves. DFT took a few steps in 12 trials, and went on to relax 7. The search was for the whole molecule, and didn't look for its reactions, whose products may lie much lower. Starts were put in contact, so a barrier may lie between the gas and a structure here.", "known_errors": "Against 25 measured energies of small molecules on bare MgO, TiO₂ and ZnO, r²SCAN+rVV10 passed our check. It missed them by 0.12 eV on average (20% of their mean), always binding too strongly, and changes between like cases by 0.08 eV (23%). The other methods' errors in the energies were 9% in rev-vdW-DF2, 17% in RPBE-D3, 24% in HSE06-D3 and 19% in ωB97M-V. In 76 adsorptions of molecules on silicon and, less often, its oxide and nitride, mostly weak ones, the mean differences from our values corrected to CCSD(T) were 8% (0.05 eV) for r²SCAN+rVV10, 10% for rev-vdW-DF2, 12% for ωB97M-V, 15% for RPBE-D3 and 17% for HSE06-D3. In 70 random cases, two searches that were at least as thorough as this one differed by over 0.05 eV in five (by up to 1.2 eV, or about 50%), and in a sixth only one of them found a minimum with the molecule whole. So a lower structure is missed in a few per cent or more. In 25 cases, 1.3 to 2 times the area moved the energy by 0.02 eV on average (1%), and 0.19 at most. In 27 cases on nine crystalline faces, a slab half as thick again moved it by 0.01 eV on average (1%) and 0.08 at most, but on rutile TiO₂(110) the thickness moved it by up to 0.3 eV (12%).", "notes": ["The energies here count from a higher, metastable form."], "adsorption_energy_eV": {"r²SCAN+rVV10": -2.15, "rev-vdW-DF2": -1.83, "RPBE-D3": -1.49, "HSE06-D3": -2.14, "ωB97M-V": -2.18}, "agreement": "The 5 functionals agree on the sign. They span 0.69 eV, or 32% of r²SCAN+rVV10's value.", "lower_product_from_another_start": {"about": "So in r²SCAN+rVV10 the whole adsorbate is at best metastable. The barrier to this wasn't calculated and may be high, and other products may lie lower.", "binding": "It is split into C2H3O2 (bonded to the surface's Ga) and H (bonded to the surface's O). Within the adsorbate 1 O–H bond opened.", "energy_from_the_same_zero_eV": {"r²SCAN+rVV10": -3.43, "rev-vdW-DF2": -2.94, "RPBE-D3": -2.64, "HSE06-D3": -3.33, "ωB97M-V": -3.43}}, "in_r²SCAN+rVV10": {"geometry": {"about": "A bond here is a distance within 0.4 Å of the sum of two covalent radii, or 0.3 Å with H.", "binding": "1 of its O is bonded to 2 Ga of the surface; 1 of its C is bonded to 1 O of the surface. It donates 1 hydrogen bond. Within the slab 2 Ga–O bonds opened and 2 Ga–O bonds formed.", "bonds_to_the_surface": {"adsorbate O (which had bonds to 1 C) to surface Ga (which had bonds to 4 O)": {"ang": [1.86], "bond_index_ICOBI": [0.64]}, "adsorbate C (which had bonds to 1 C and 2 O) to surface O (which had bonds to 3 Ga)": {"ang": [1.47], "bond_index_ICOBI": [0.83]}, "adsorbate O (which had bonds to 1 C) to surface Ga (which had bonds to 6 O)": {"ang": [2.27], "bond_index_ICOBI": [0.25]}}, "hydrogen_bonds_ang": [{"adsorbate O–H···O": 1.5}], "height_of_its_lowest_O_over_the_outermost_O_ang": 0.03, "its_most_changed_bonds_free_and_adsorbed_ang": {"C–O": [[1.203, 1.423], [1.356, 1.355]], "O–H": [[0.968, 1.011]], "C–C": [[1.496, 1.512]]}, "angles_free_and_adsorbed_deg": {"at its bonded C": [[111.3, 122.4, 126.3], [111.1, 111.8, 112.8]]}, "largest_move_in_the_slab_but_for_H_ang": {"O": 2.27}, "shortest_distance_to_its_periodic_images_ang": 7.76}, "parts_of_the_energy_eV": {"straining_the_slab": 2.13, "straining_the_adsorbate": 2.34, "joining_the_two_in_those_shapes": -6.62}, "rVV10's_term_within_the_whole_eV": -0.3, "bader_charges_e": {"net_on_the_adsorbate's_atoms": -0.14, "at_its_closest_bonds_before_and_after": {"surface Ga (which had bonds to 4 O)": [1.92, 1.93], "adsorbate C (which had bonds to 1 C and 2 O)": [1.64, 1.53], "surface O (which had bonds to 3 Ga)": [-1.25, -1.16], "adsorbate O (which had bonds to 1 C)": [-1.23, -1.22]}}, "dipole_of_the_free_adsorbate_debye": 1.77, "shift_of_the_vacuum_level_on_adsorption_eV": -0.12, "other_relaxed_structures": [{"binding": "2 of its O are each bonded to 1 Ga of the surface; 1 of its C is bonded to 1 O of the surface. It donates 1 hydrogen bond.", "closest_bonds": ["adsorbate O (which had bonds to 1 C) to surface Ga (which had bonds to 3 O), 1.85 Å", "adsorbate C (which had bonds to 1 C and 2 O) to surface O (which had bonds to 2 Ga), 1.45 Å"], "energy_from_the_same_zero_eV": -2.05}], "structure": {"about": "In Å, from the slab's nearest atom, with z along the outward normal.", "cell_ang": [[11.595, 0.0, 0.0], [-2.913, 11.854, 0.0], [0.0, 0.0, 29.0]], "adsorbate": ["C 0.58 1.89 1.42", "C -0.41 1.35 0.41", "O -0.40 2.11 -0.79", "O -1.65 1.24 0.95", "H 0.25 2.89 1.73", "H 1.58 1.96 1.01", "H 0.57 1.25 2.30", "H -2.31 1.50 0.23"], "nearest_atoms_of_the_slab": ["O 0.00 0.00 0.00", "O -3.04 1.83 -1.03", "Ga -0.19 3.90 -1.26", "Ga -1.85 1.69 -2.49", "O 2.74 1.43 -0.88", "O -1.60 3.64 -2.57", "Ga 1.67 0.03 -0.92", "Ga -4.64 1.17 -1.31", "O 1.11 3.73 -2.61", "Ga -1.33 -1.17 -0.91", "O -1.56 -0.19 -2.50", "O -0.38 1.85 -4.03", "O 1.08 -0.34 -2.62", "O -0.22 5.63 -0.87", "O -2.99 -1.84 -0.72", "Ga -0.12 3.81 -4.14", "Ga 1.17 0.80 -4.05"]}}, "orbital_levels_from_the_vacuum_eV": {"about": "A thin slab's edges differ from a thick crystal's, and may be those of either face. An empty level within 1.2 eV of the vacuum is left out.", "r²SCAN+rVV10": {"clean_slab_over_the_whole_zone": {"highest_filled": -6.41, "lowest_empty": -4.49}, "free_adsorbate": {"highest_filled": -6.82}, "with_the_adsorbate_on_the_mesh": {"highest_filled": -6.3, "lowest_empty": -4.36, "shares_of_those_on_the_adsorbate": [0.0, 0.01]}}, "HSE06": {"clean_slab_over_the_whole_zone": {"highest_filled": -7.19, "lowest_empty": -4.08}, "free_adsorbate": {"highest_filled": -7.8}, "with_the_adsorbate_on_the_mesh": {"highest_filled": -7.1, "lowest_empty": -3.98, "shares_of_those_on_the_adsorbate": [0.0, 0.01]}}}, "runs_below": "They are those on the slab with its adsorbate, and any that ran out of memory. The references' had like inputs, and are left out with their warnings. The first steps were stopped after six on purpose, which the DFT code can call a failure.", "run_times": ["relaxations with a learned potential, and not DFT (128 atoms): 38 s on one shared H100.", "search for poses with the learned potential PET-MAD-S 1.6.0 and D3 (128 atoms): 1,179 s on 16 vCPUs (AMD EPYC).", "r²SCAN+rVV10 first steps from several poses in the DFT code, 4 runs (128 atoms): 255 to 494 s each on 8 vCPUs (AMD EPYC).", "r²SCAN+rVV10 relaxation, 6 runs (128 atoms): 57 to 337 s each on 8 vCPUs (AMD EPYC).", "r²SCAN+rVV10 single point, 3 runs (128 atoms): 194 to 309 s each on 8 vCPUs (AMD EPYC, Intel Xeon).", "rev-vdW-DF2 and RPBE single points, 2 runs (128 atoms): 78 to 81 s each on 8 vCPUs (AMD EPYC).", "HSE06 single point (128 atoms): 16 s on one H200.", "ωB97M-V single point, 2 runs (128 atoms): 25 to 27 s each on one H100.", "HSE06 single point (128 atoms): 19 s on one H100."]}